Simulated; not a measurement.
{"formula": "ZnSe", "space_group": "P6_3mc", "property": "point defect", "of": {"defect": "In on Zn's site"}, "method": {"name": "HSE06 supercell at one k-point, with the atoms held where r²SCAN left them after a search in PBEsol, and corrected for its size", "program": "VASP 6.6.1, with our DFT code for the band gap and the permittivities, and pydefect 0.10.1 for the correction", "known_error": "Twenty donors' levels were 0.13 eV from measured ones on average, but the eight deeper than 0.1 eV were 0.3 off and the worst 1.2."}, "notes": ["Charges from +1 to −1 were calculated, in a supercell of 48 atoms whose images lie 10.4 Å apart. There, at one mean-value k-point, away from Γ, VASP relaxed ten defect structures with PBEsol, and then, with r²SCAN, the best at each charge that the defect held. A relaxation stops, often at its first step in the second functional, once it is predicted to gain under 4 meV more in the first or 8 meV in the second, and that gain is counted. One that runs out of steps may have up to 50 meV left. The size correction (after Kumagai and Oba) uses a static permittivity of 9.1 to 9.6 by axis.", "Only the nearest neighbours are listed, so longer bonds may be left out.", "The remaining notes are on the crystal's structure and ground state.", "The gap in r²SCAN is typically 20 to 30% too narrow, by our tests."], "caution": "Some of these results are doubtful; see the notes after them.", "structure": {"cell": {"a": 4, "c": 6.57}, "sites": [["Zn", "2b", "1/3", "2/3", 0], ["Se", "2b", "1/3", "2/3", 0.374]], "relaxed_in": "r²SCAN", "starting_structure": "a measured one from the Crystallography Open Database"}, "values": {"host_band_gap_eV": 2.46, "stable_charges": [1, 0], "further_charges_may_be_stable": true, "transition_levels": [{"charges": "+1/0", "above_valence_band_eV": 2.43, "below_conduction_band_eV": 0.02, "kind": "shallow donor"}]}, "measured": ["Measured on ZnSe (F-43m): defect level below the conduction band 28.2 meV (for In, donor).", "Measured on ZnSe (F-43m): defect level below the conduction band 0.029 eV (for In, donor, optical).", "Measured on ZnSe (F-43m): defect level below the conduction band 29 meV (for In, donor, cation site).", "Measured on ZnSe (F-43m): defect level below the conduction band 28.9 meV (for In, donor, Zn site).", "Measured on ZnSe (F-43m): defect level below the conduction band 28.9 meV (for In, donor)."], "ground_state": {"method": "r²SCAN", "program": "our DFT code", "energy_above_hull_meV_per_atom": 0, "magnetic_order": "none"}, "notes_on_the_results": {"notes": ["VASP then ran HSE06 on four of the defect's structures and on the perfect cell, with the atoms held. Those are the states that were stable in r²SCAN or might become so, and the hybrid hasn't tested any other charge. The valence-band top is the perfect cell's highest level, moved by r²SCAN's step from its k-point to the true top, and the gap of 2.5 eV is HSE06's by our DFT code.", "As the Fermi level rises through the gap, the defect's charge goes from +1 to 0. (+1/0) is shallow: no deeper state of its electron was found, and a hydrogen-like model with a calculated band mass of 0.14 free-electron masses binds it by roughly 0.022 eV. No negative state was found to be stable in the gap (but no starting structure put a second electron into the first one's distortion).", "Counting from the valence-band top, the study from r²SCAN's energies, in the same gap, has (+1/0) at 2.31 eV. That study's energy at a charge of 0 isn't plain r²SCAN's, whose self-interaction tends to spread a carrier. The trapped electron's energy is taken from its orbital, as calculated in the same structure without that carrier. Not all of that study's levels are settled.", "At a charge of +1, it has 4 Se at 2.59 Å, where Zn had 4 Se at 2.45 Å.", "A shallow level's depth isn't the hybrid's own, since the model takes its mass and permittivity from the study in r²SCAN. HSE06 often makes so wide a gap too narrow, by a few tenths of an eV or, in the widest, by over 2 eV, so levels may lie further from one edge or both than is given, and one just inside the true gap may be missed.", "Another form of this crystal is 4 meV per atom lower, so this one may be unstable to a distortion that this supercell can't hold."]}, "run_times": {"this_property": ["Our DFT code, r²SCAN single point (4 atoms, 144 k-points): 6 s on 4 vCPUs (AMD EPYC).", "Our DFT code, HSE06 single point (4 atoms, 144 k-points): 9 s on 16 vCPUs (AMD EPYC).", "Our DFT code, r²SCAN single point with band energies (4 atoms, 245 k-points, bands at 4 k-points): 7 s on 4 vCPUs (AMD EPYC).", "Our DFT code, r²SCAN DFPT Γ-point phonons, permittivity and Born charges with their ground state (4 atoms, 196 k-points, further k-points of its own for the field's response): 37 s on 4 vCPUs (AMD EPYC).", "pydefect, finite-size charge corrections, 16 runs: 2 to 3 s each on 4 vCPUs, summing to 36 s.", "Its runs, timed or not, include those on the perfect crystal, and the semilocal search for the defect's structures."]}}